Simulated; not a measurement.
{"formula": "Ca2RuIrGe2", "space_group": "Ibam", "property": "relaxed structure and formation energy", "method": {"name": "r²SCAN", "program": "our DFT code", "known_error": "On alloys and other crystals with few anions or none in our tests, it missed measured formation enthalpies by 0.05 eV per atom and volumes by 1.5% on average. Its competing phases and elements may have used any of our builds. Put on one zero, their energies agreed within 0.13 meV per atom in nine of ten, but about one magnetic run in fifty ended in another state."}, "notes": ["A learned potential took the relaxation's first steps, and DFT finished it. No distortion of lower symmetry was looked for, except any that an order of spins or orbitals brings, so the crystal may be unstable against one.", "The values with spin–orbit coupling rest on a further run, with no atom moved. All the others leave it out. In our tests on six compounds, our DFT code and VASP differed by 0.01 eV per atom on average in the coupling's effect on the formation energy.", "The hull is built from a list of measured and predicted phases of these elements, in the same method. Most of those were relaxed by a learned potential and then loosely by DFT, which in a few left the potential's cell as it was.", "In our tests the cohesive energies of 22 transition metals missed by 0.4 eV per atom on average, and a compound carries its elements' errors in proportion.", "The states at the Fermi level are averaged over about 0.1 eV.", "The formation energy is relative to fcc Ca, hcp Ru, fcc Ir and diamond Ge.", "Our list of phases has no other structure of this formula, so none was compared."], "values": {"formation_energy_eV_per_atom": -0.676, "energy_above_hull_meV_per_atom": 9, "cohesive_energy_eV_per_atom": 4.9, "band_gap_eV": 0.0, "states_at_fermi_level_per_eV_per_atom": 0.54, "unenhanced_sommerfeld_coefficient_mJ_per_K2_per_mol_of_atoms": 1.28, "density_g_per_cm3": 7.03, "volume_Å3_per_atom": 20.42, "magnetic_order": "none", "formation_energy_with_spin_orbit_eV_per_atom": -0.666, "band_gap_with_spin_orbit_eV": 0.0, "states_at_fermi_level_with_spin_orbit_per_eV_per_atom": 0.53, "dimensions_of_bonding": 3, "is_polar": false, "nearest_neighbours_Å": {"Ru–Ge": 2.47, "Ir–Ge": 2.52, "Ca–Ir": 3.01}, "neighbours": {"Ca": "2 Ir at 3.01 Å, 2 Ru at 3.04 Å, 6 Ge at 3.11 to 3.45 Å and 4 Ca at 3.88 Å", "Ru": "4 Ge at 2.47 Å, 2 Ru at 3.01 Å, 2 Ir at 3.02 Å and 4 Ca at 3.04 Å", "Ir": "4 Ge at 2.52 Å, 4 Ca at 3.01 Å, 2 Ir at 3.01 Å and 2 Ru at 3.02 Å", "Ge": "2 Ru at 2.47 Å, 2 Ir at 2.52 Å and 5 Ca at 3.11 to 3.29 Å [1 more Ca at 3.45 Å]"}, "shortest_distances_of_other_pairs_Å": {"Ge–Ge": 3.92}, "lowest_mixture_of_other_formulas": [{"formula": "Ca3Ir2Ge2", "space_group": "Pbcm", "share_of_atoms": 0.389, "formation_energy_eV_per_atom": -0.767, "structure_is_from": "Alexandria"}, {"formula": "CaRuGe", "space_group": "P4/nmm", "share_of_atoms": 0.333, "formation_energy_eV_per_atom": -0.6, "structure_is_from": "OQMD"}, {"formula": "CaRuIrGe2", "space_group": "I-4m2", "share_of_atoms": 0.278, "formation_energy_eV_per_atom": -0.672, "structure_is_from": "Alexandria"}], "energy_above_that_mixture_meV_per_atom": 9}, "structure": {"cell": {"a": 6.032, "b": 13.479, "c": 6.029}, "sites": [["Ca", "8j", 0.2462, 0.3407, 0], ["Ru", "4a", 0, 0, 0.25], ["Ir", "4b", 0.5, 0, 0.25], ["Ge", "8j", 0.2431, 0.0967, 0]], "relaxed_in": "r²SCAN", "before_relaxation": {"source": "a calculated one from the Alexandria database", "space_group": "Ibam", "cell": {"a": 6.071, "b": 13.56, "c": 6.07}, "sites": [["Ca", "8j", 0.2462, 0.3401, 0], ["Ru", "4a", 0, 0, 0.25], ["Ir", "4b", 0.5, 0, 0.25], ["Ge", "8j", 0.243, 0.0976, 0]]}}, "notes_on_the_results": {"notes": ["No lower state came from starting with parallel or opposed spins."]}, "run_times": {"relaxation_and_ground_state": ["The learned potential PET-MAD, first guess at the structure, which DFT may not use (12 atoms): 9 s on 4 vCPUs (Intel Xeon).", "Our DFT code, r²SCAN single point, 6 runs (12 atoms): from 17 s (128 k-points, light settings) to 33 s (128 k-points, spin-polarised, light settings) on 4 vCPUs (AMD EPYC), summing to 2.4 min.", "Our DFT code, r²SCAN single point, 5 runs: from 12 s (12 atoms, 432 k-points) to 36 s (24 atoms, 64 k-points, spin-polarised, light settings) on 16 vCPUs (AMD EPYC), summing to 2.0 min.", "Our DFT code, r²SCAN relaxation (12 atoms, 147 k-points, 5 steps): 11 s on 16 vCPUs (AMD EPYC).", "Our DFT code, r²SCAN single point with band energies (12 atoms, 200 k-points, bands at 169 k-points): 21 s on 16 vCPUs (AMD EPYC).", "Our DFT code, r²SCAN single point with density of states (12 atoms, 75 k-points, 600-point k-mesh for the density of states): 13 s on 16 vCPUs (AMD EPYC).", "Our DFT code, r²SCAN+SOC single point with density of states (12 atoms, 75 k-points, 600-point k-mesh for the density of states): 43 s on 16 vCPUs (AMD EPYC).", "Together these used 66 vCPU-minutes."]}}